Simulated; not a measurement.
{"film": "CoAl", "face": "CoAl(110)", "precursor": "Co(EtCp)2", "co_reactants": ["Al(CH3)3"], "abbreviations": {"EtCpH": "1-ethylcyclopentadiene, C7H10", "EtCp": "ethylcyclopentadienyl, C7H9"}, "about": "A calculated cycle of thermal atomic layer deposition (ALD), in growth on one face of the film itself, so it says nothing of nucleation on another material. Its values are calculated, and use a measurement only where they say so. The precursor and the process may never have been tried, and volatility wasn't calculated. * marks an adsorbed species, (g) a gas and (s) a solid. Formulas show which atoms are joined, and no multiple bonds.", "caveat": "In rev-vdW-DF2's tests of this slab with Cl, CO and an adatom, a finer k-mesh than the energies' moved an energy of adsorption by up to 0.02 eV (0.8%), a wider cell (where the site was the same) by 0.006 eV (0.3%), and more held layers by 0.04 eV (1.9%), where the percentages are of those energies' mean size. The clean slab has no moment in rev-vdW-DF2, but r²SCAN+rVV10 has a magnetic state that is 41 meV an atom lower, which isn't used.", "series": ["Thermal ALD on CoAl(110) with Al(CH3)3, in which the metal's precursor changes", "Thermal ALD on CoAl(110) from Co(EtCp)2, in which the co-reactant changes", "Thermal ALD from Co(EtCp)2 and Al(CH3)3, in which the film or its face changes"], "conditions": "Co(EtCp)2 at 10 Pa for 2 s, then Al(CH3)3 at 100 Pa for 10 s, each followed by 5 s in vacuum. Single Al(CH3)3 units are in equilibrium with larger molecules, which are taken to land as such units with no barrier.", "method": {"slab": "The slab was cut from the crystal at rev-vdW-DF2's lattice (a = 2.839 Å), and is 6.2 Å thick, with its lowest 50% of atoms held and Al and Co outermost. It's the face that NiAl and RhAl have lowest in rev-vdW-DF2, and its surface energy is 5% above that of CoAl's own lowest, (210), at the middle of the film's range of chemical potentials.", "dft": "Plane-wave PAW DFT in our DFT code. Each adsorbed fragment and each step was calculated alone on a slab about 11 to 14 Å wide. Learned potentials proposed poses and paths, and rev-vdW-DF2 gave the structures and the adsorbates' harmonic vibrations. r²SCAN+rVV10, optB88-vdW and RPBE are single points on those. optB88-vdW is close kin to rev-vdW-DF2, so their agreement shows little. RPBE has no dispersion, and can leave a molecule unbound on those structures, which acts as a false barrier to its landing, so its kinetics means little for bulky precursors. r²SCAN+rVV10 would make this slab a magnet, so for states with a moment it ran without spin, and rev-vdW-DF2's change with spin was added. ", "network": "The steps were listed by rule: the loss of each ligand, the scissions of small fragments, chosen transfers of H and of ligands, and the ways to volatile products. A step outside that list may be faster. A metal complex or silane that any of our cycles doses is taken only in the pose in which it lands, even where a step makes it on the face. Some have a form that is lower by 0.2 to about 2 eV, so such a step can be far too slow. A larger ligand breaks down only by the one or two routes that a rough search with the learned potential PET-MAD found easiest, and takes H in one order. That choice matters: for one Ru precursor, adding other cycles' carbon fragments cut the growth 7 to 600 times, and the precursor's own deposition thousands of times. The co-reactant by itself runs on all this cycle's steps, which depend on the precursor's ligands, so its own deposit, and whether growth counts as self-limited, can differ greatly between cycles on one face.", "rates": "Harmonic transition-state theory, on the adsorbates' own modes less a saddle's lowest, with those under 50 cm⁻¹ raised to that, and ideal gases with their full entropy. There's no tunnelling, and equivalent paths count once. Diffusion and a molecule's landing in its adsorbed state are assumed to have no barrier. An atom joins or leaves a solid, with no barrier, as a bare adatom. On a flat face a lone one usually lies well above the solid, so the last ligand may leave more easily at a real step or island. A metal atom can also do so with one of the face's O, as at a kink, and in a further run with one halogen. Either can give etching, which may or may not be real. Where DFT's layers of a compound film's own elements, or of Al or Zn, gather into islands, atoms also pass straight between those and the solids, which can speed etching as well as growth, though a step's values are a lone adatom's. Other atoms first have to leave theirs.", "simulation": "Our own mean-field rate equations, with 15 sites a nm² and nothing fitted to measurements, ran from the clean face for up to 100 cycles. Residues can go on building up for thousands, so even a growth that isn't marked as still changing may later fall, or stop. By-products never return, one with a metal, Si or B but no C or H leaves no faster than its vapour pressure in that functional allows (where it isn't also a reactant, and the calculated solids and 100 Pa of O2 can make it up; RPBE's is often many powers of ten above the others', and can give false etching), and the face keeps its structure. In a cycle, residues stay on top and block the face, and a solid that their chemical potentials favour is only noted. The precursor was also run by itself, on the steps that all its cycles on this face share, and once more with its metal's carbides, nitrides, oxides and phosphides free to grow and one atomic layer of the film within reach. Any carbon of its own can also become graphite, with no barrier, in a third such run, and in no other. In those three its own O, and its N except on a nitride, are crowded as its other fragments are. No other solid has a surface of its own, so the model can miss the growth of an oxide that ends a real window. The cycles ended sooner only where they repeated exactly, or were very slow to integrate. Any others are marked as still changing if their deposit varied by over 5% plus 0.005 atoms a nm² in the last 30, unless they swing. A swing's mean can depend on the time steps. The metal and each calculated compound of the film's two elements can grow, with no barrier to nucleation or to mixing, though a bare metal atom reaches a compound only through its pure solid, and one atomic layer of the earlier film can react in each cycle, or in the whole of a reactant's run by itself. Many windows rest on that depth. Bare foreign adatoms that are under 1e-20 a site name no solid, unless the face also holds islands of them, or bare carbon chains.", "crowding": "A fragment's binding weakens as in DFT's layers of it, or of one with the same two or more atoms other than H, and steeply beyond the densest, which a small cell can make too sharp for a large ligand. Any other, and NH3, is raised by the layer's spreading pressure times its van der Waals footprint, and if it's volatile by at most its binding. Any attraction in DFT's layers is left out, unless single atoms gather into islands. A gas with a calculated vapour pressure counts as volatile above 1e-4 Pa, a sharp switch that can itself start or stop the growth. Only this cycle's own layers lend their curves, so another cycle on this face may crowd the same fragment differently. A molecule that may lie on top of the layer takes almost no room, so one that evaporates slowly can pile up past a layer. A metal complex's saddle is raised as its reactants are, and any other by the mean of its two sides. There are no hydrogen bonds between unlike species, so NH3 and H2O are hindered too much. In 5678 of our rev-vdW-DF2 calculations of a fragment or a saddle in a layer of another, made after this rule was chosen, the mean rise was 0.52 eV, and 0.80 eV by this rule, whose mean error was 0.50 eV (77% of the rises' mean size). 40% of those layers were of O, CO, Cl or F, and 75% on pure metals. A full layer can jam, since a step's products need their whole size in it, which can give a false lack of growth. Growth can be very sensitive to those sizes: making one residue 7% smaller cut one cycle's a hundredfold, and giving fragments that differ only in H their own sizes, in place of one, moved some onsets by over 200 K, in several functionals alike. The model also assumes that H crowds only H, that bare metal atoms crowd only each other, that a co-reactant's own O, N, halogen, Si, B, Al or Zn species crowd only each other (but for O beside a halide or oxide precursor), and that all the rest crowd each other. In DFT's layers those groups do crowd each other. The assumption stands in for a real layer's defects and for reactions on top of it, so the groups' amounts can add up to more than a real face holds. One further run has a single group. Where a layer was calculated in two cells, and its lone fragment binds more strongly in the wider one than in the narrower, that gain is left out, as is any smaller repulsion."}, "checks_against_measurements": ["This model missed our pass mark against published processes (70% of each outcome right, and temperatures within 50 K, better than guessing their median and 75% in order). So did an earlier version, whose cases guided its changes. It ran at its own doses, on flat faces, and is fitted to no case, but wasn't built blind to any. Growth counted, self-limited or not, at any temperature that the paper tried, unless one foreign solid stayed favoured. The figures are rev-vdW-DF2's. Its new cases are too few for a pass. Of 6 processes that grew the metal, it grew it in 3, but all of those are just old cases with one more dose. In 6 that grew an oxide or a nitride, it grew no metal, but nothing else either. For 7 precursors, its temperatures of decomposition were a mean 219 K from the published ones (42% of the absolute temperature; +162 K with its sign), or 120 K (23%; +40 K) if their carbon can become graphite, against 85 K for guessing their median. Many of the published ones are only upper bounds, and one is disputed. On the old cases, which are no test of the changes, it grew the metal in 19 of the 24 that did (RPBE in 4, and rev-vdW-DF2 in 2 if every adsorbate crowds every other), and wrongly in 3 of the 11 that didn't. It was off by 78 K (16%; +58 K) in 18 lowest reported temperatures of growth, against 47 K for guessing, and by 267 K (50%; +255 K) in 8 of decomposition, or 126 K (24%; +37 K) with graphite, against 86 K. Temperatures outside 50 to 650 °C count as those ends, and without graphite 9 of the 15 precursors didn't decompose below 650 °C. Most of the processes that grew the metal burn the ligands of Ru, Rh or Ir, and none confirms the model's growth from a chloride, or of a silicide or an aluminide.", "Against the tabulated enthalpies of 26 whole reactions of 12 precursors (halides, carbonyls and RuO₄), for each molecule of precursor, the mean absolute error was 1.57 eV (47% of the mean size) in rev-vdW-DF2, 1.59 (47%) in r²SCAN+rVV10, 1.94 (57%) in optB88-vdW and 1.76 (52%) in RPBE. Every one was too far uphill in every method, so the methods' spread doesn't show this error. VASP repeated three of them in all but RPBE, and was a further 0.05 to 0.36 eV uphill (2% to 13% of the error). In rev-vdW-DF2, 93 differences between them of over 0.3 eV (5.1 on average) were 15% off, and 95% had the right sign. So rev-vdW-DF2 missed our pass mark (0.5 eV and 15%). For 3 that burn two precursors' ligands, the mean absolute error was 5.53 eV (8.9% of the mean size) in rev-vdW-DF2, 4.46 (7.1%) in r²SCAN+rVV10, 5.67 (9.1%) in optB88-vdW and 4.88 (7.8%) in RPBE. So rev-vdW-DF2 missed our pass mark (the same).", "Against 15 barriers of small molecules on Ru, Rh, Ir and NiAl, derived from measurements (three are those of functionals that match molecular beams, one of them RPBE), the mean absolute error was 0.41 eV (46% of the mean size) in rev-vdW-DF2, 0.50 (55%) in r²SCAN+rVV10, 0.35 (39%) in optB88-vdW and 0.16 (18%) in RPBE. On average rev-vdW-DF2 put the 7 from the gas 0.56 eV (77%) too low, the 5 splittings on the surface 0.29 eV (31%) too low and the 3 recombinations 0.28 eV (22%) too high. In rev-vdW-DF2, 29 differences between them of over 0.2 eV (0.87 on average) were 58% off, and 86% had the right sign. So rev-vdW-DF2 missed our pass mark (0.2 eV and 25%, with differences under 50% off and 85% right in sign). RPBE met it. Trends between faces are barely tested. No measured case had a halogen, a precursor or a large ligand, or was on Mo or a silicide.", "Against 9 binding energies of H, O and small molecules on Ru, Rh and Ir, derived from measurements, the mean absolute error was 0.33 eV (29% of the mean size) in rev-vdW-DF2, 0.49 (43%) in r²SCAN+rVV10, 0.33 (29%) in optB88-vdW and 0.29 (25%) in RPBE. In rev-vdW-DF2, all of them were too strong. RPBE's error is mostly that of NH₃ and two alkanes, which it binds too weakly or not at all. In rev-vdW-DF2, 7 differences between them of over 0.2 eV (0.61 on average) were 25% off, and 100% had the right sign. So rev-vdW-DF2 missed our pass mark (0.2 eV and 25%, with differences under 50% off and 85% right in sign). Trends between faces are barely tested. No measured case had a halogen, a precursor or a large ligand, or was on Mo or a compound."], "this_network": {"fragments": 48, "steps": {"with a saddle": 57, "with no saddle on their lowest proposed path": 4, "with an estimated top": 2}, "layers": 10}, "how_steps_are_given": "Each functional's list is the reaction energy and the barrier (electronic, in eV), and log10 of the rate constant per second at 200, 300 and 400 °C. All are for the bare face, and count from reactants that lie apart, so crowding changes them. A rate is the constant times each reactant's coverage, and a landing's is for one site at its dose's pressure. The bonds and the prefactor are rev-vdW-DF2's, and the prefactor goes with the electronic barrier at 300 °C. The lists of fastest steps rank only scissions, chosen transfers and desorption, and not additions or most other reverse steps, which may be faster.", "cycle": {"simulation": "rev-vdW-DF2's at 400 °C", "outcome": "no growth of CoAl, with solid C favoured", "route": "A closed route for one unit of film, which doesn't run at any useful rate. It's pieced together from the commonest steps in any of that simulation's cycles, with a preference for taking up a co-reactant and for ordinary by-products. It builds more of a large ligand than it takes up, by running that ligand's breakdown backwards. That is unlikely to be real, as the listed steps can make few other large molecules.", "net": {"reaction": "Co(EtCp)2(g) + Al(CH3)3(g) → CoAl(s) + 19/9 cyclo[C(CHCH3)CHCHCHCH](g) + 11/18 H2(g) + 20/9 CH4(g)", "electronic energy, and free energy at 200, 300 and 400 °C with each gas at 1 bar, in eV": {"rev-vdW-DF2": [-0.28, -2.14, -2.49, -2.83], "r²SCAN+rVV10": [0.17, -1.7, -2.04, -2.39], "optB88-vdW": [-0.19, -2.4, -2.74], "RPBE": [-0.71, -2.58, -2.92, -3.27]}, "by_other_methods": {"about": "Enthalpy at 298 K, partly from measurement. The gases and the solid's free atoms are in each method, in Gaussians, with rev-vdW-DF2's vibrations. The atoms condense by their elements' measured enthalpies of sublimation (CRC Handbook, 2000), and a compound forms from its elements in rev-vdW-DF2. It has no spin–orbit coupling, whose lowering of a heavy atom would put deposition further downhill. No rate or simulation uses it. Against the tabulated enthalpies of 12 reductions of gaseous halides and oxides by H₂, the mean absolute error was 0.46 eV (20% of the mean size) in ωB97M-V, 0.55 (23%) in ωB97M(2) and 0.35 (15%) in CCSD(T). So ωB97M-V missed our pass mark (0.5 eV and 15%). On the 26 reactions by which the slabs' methods were checked, the mean absolute error was 0.72 eV (21% of the mean size) in ωB97M-V, 0.85 (25%) in ωB97M(2) and 0.32 (9.4%) in CCSD(T). On the 3 that burn ligands, the mean absolute error was 1.68 eV (2.7% of the mean size) in ωB97M-V, 1.68 (2.7%) in ωB97M(2) and 0.32 (2.1%) in CCSD(T) (on the 1 that gave a value). No scored case had Rh or Ir. The double hybrid ωB97M(2) can break down on Ni and Co complexes: it gives 4.0 eV for Ni(CO)4 → Ni + 4 CO, over twice CCSD(T)'s 1.9. No scored case had Co.", "enthalpy_at_25_°C_eV": {"ωB97M-V": -0.39, "ωB97M(2)": 1.27}}}, "doses": [{"dose": "Co(EtCp)2", "sum": "Co(EtCp)2(g) + 1/3 cyclo[C(CC)CCHCHCH]* + 1/9 CCHCHCC* → Co(s) + 19/9 cyclo[C(CHCH3)CHCHCHCH](g) + 1/3 CCHCHCHC* + 1/9 CCHCC* + 11/18 H2(g)", "steps": [{"step": "Co(EtCp)2(g) → Co(EtCp)2*", "rev-vdW-DF2": [-1.73, 0.0, 3.7, 3.7, 3.6], "r²SCAN+rVV10": [-1.8, 0.0, 3.7, 3.7, 3.6], "optB88-vdW": [-1.65, 0.0, 3.7, 3.7, 3.6], "RPBE": [0.12, 0.12, -4.4, -4.1, -3.8]}, {"step": "Co(EtCp)2* → Co(cyclo[C(CHCH3)CHCHCHCH])(EtCp)* + H*", "rev-vdW-DF2": [-0.79, 0.62, 7.2, 8.3, 9.0], "r²SCAN+rVV10": [-0.93, 0.66, 6.8, 7.9, 8.7], "optB88-vdW": [-0.49, 0.67, 6.7, 7.9, 8.7], "RPBE": [0.36, 0.77, 5.7, 7.0, 7.9], "bonds_at_the_saddle": "C–H 1.44 Å", "log10_prefactor": 13.8}, {"step": "Co(cyclo[C(CHCH3)CHCHCHCH])(EtCp)* → Co(EtCp)* + cyclo[C(CHCH3)CHCHCHCH]*", "note": "Its lowest proposed path had no saddle. Any further barrier is the height of a pose on that path over the lowest one.", "rev-vdW-DF2": [-1.03, 0.18, 10.9, 11.3, 11.7], "r²SCAN+rVV10": [-1.05, 11.2, 11.6, 11.9], "optB88-vdW": [-1.26, 0.08, 12.0, 12.2, 12.4], "RPBE": [-1.84, 0.0, 13.0, 13.1, 13.1], "log10_prefactor": 12.9}, {"step": "Co(EtCp)* → Co(cyclo[C(CHCH3)CHCHCHCH])* + H*", "rev-vdW-DF2": [-0.25, 0.68, 7.2, 8.2, 8.9], "r²SCAN+rVV10": [0.74, 6.5, 7.6, 8.4], "optB88-vdW": [0.0, 0.72, 6.8, 7.8, 8.6], "RPBE": [0.31, 0.89, 5.0, 6.3, 7.3], "bonds_at_the_saddle": "C–H 1.75 Å", "log10_prefactor": 14.1}, {"step": "Co(cyclo[C(CHCH3)CHCHCHCH])* → Co* + cyclo[C(CHCH3)CHCHCHCH]*", "rev-vdW-DF2": [0.5, 0.93, 3.3, 5.0, 6.2], "r²SCAN+rVV10": [-0.1, 2.2, 3.8], "optB88-vdW": [0.44, 0.88, 3.9, 5.5, 6.6], "RPBE": [1.03, 2.3, 4.2, 5.5], "bonds_at_the_saddle": "Co–C 2.36 Å", "log10_prefactor": 13.2}, {"step": "cyclo[C(CC)CCHCHCH]* + H* → cyclo[C(CCH)CCHCHCH]*", "times": "1/9", "rev-vdW-DF2": [-0.17, 0.89, 3.6, 5.3, 6.5], "r²SCAN+rVV10": [-0.13, 0.95, 3.0, 4.8, 6.0], "optB88-vdW": [-0.18, 0.91, 3.5, 5.2, 6.4], "RPBE": [-0.23, 0.89, 3.6, 5.3, 6.5], "bonds_at_the_saddle": "C–H 1.56 Å", "log10_prefactor": 13.1}, {"step": "cyclo[C(CCH)CCHCHCH]* + H* → cyclo[C(CCH)CHCHCHCH]*", "times": "1/9", "rev-vdW-DF2": [-0.04, 0.63, 6.3, 7.5, 8.3], "r²SCAN+rVV10": [-0.1, 0.67, 5.8, 7.1, 8.0], "optB88-vdW": [0.01, 0.64, 6.2, 7.4, 8.2], "RPBE": [0.07, 0.64, 6.1, 7.4, 8.2], "bonds_at_the_saddle": "C–H 1.68 Å", "log10_prefactor": 13.0}, {"step": "cyclo[C(CCH)CHCHCHCH]* + H* → cyclo[C(CHCH)CHCHCHCH]*", "times": "1/9", "rev-vdW-DF2": [0.34, 1.03, 1.5, 3.5, 4.8], "r²SCAN+rVV10": [0.56, 1.14, 0.3, 2.5, 4.0], "optB88-vdW": [0.25, 1.03, 1.5, 3.5, 4.8], "RPBE": [0.24, 1.04, 1.4, 3.4, 4.8], "bonds_at_the_saddle": "C–H 1.54 Å", "log10_prefactor": 12.5}, {"step": "cyclo[C(CHCH)CHCHCHCH]* + H* → cyclo[C(CHCH2)CHCHCHCH]*", "times": "1/9", "rev-vdW-DF2": [0.23, 0.58, 6.9, 8.0, 8.8], "r²SCAN+rVV10": [0.23, 0.58, 6.9, 8.1, 8.9], "optB88-vdW": [0.13, 0.61, 6.7, 7.8, 8.7], "RPBE": [0.61, 6.6, 7.8, 8.6], "bonds_at_the_saddle": "C–H 1.68 Å", "log10_prefactor": 13.2}, {"step": "cyclo[C(CHCH2)CHCHCHCH]* + H* → cyclo[C(CHCH3)CHCHCHCH]*", "times": "1/9", "rev-vdW-DF2": [0.58, 0.84, 4.0, 5.6, 6.7], "r²SCAN+rVV10": [0.69, 0.88, 3.6, 5.2, 6.4], "optB88-vdW": [0.87, 3.7, 5.3, 6.5], "RPBE": [0.26, 0.82, 4.2, 5.8, 6.9], "bonds_at_the_saddle": "C–H 1.43 Å", "log10_prefactor": 12.9}, {"step": "cyclo[C(CHCH3)CHCHCHCH]* → cyclo[C(CHCH3)CHCHCHCH](g)", "times": "19/9", "rev-vdW-DF2": [2.4, 2.4, -6.6, -2.2, 0.8], "r²SCAN+rVV10": [2.82, 2.82, -11.0, -5.9, -2.3], "optB88-vdW": [2.23, 2.23, -4.7, -0.7, 2.1], "RPBE": [0.79, 0.79, 10.6, 11.9, 12.9], "log10_prefactor": 18.9}, {"step": "cyclo[C(CC)CCHCHCH]* → CCHCHCHCCC*", "times": "2/9", "rev-vdW-DF2": [0.21, 0.87, 4.8, 6.4, 7.5], "r²SCAN+rVV10": [0.2, 0.93, 4.2, 5.9, 7.0], "optB88-vdW": [0.2, 0.84, 5.0, 6.6, 7.6], "RPBE": [0.2, 0.81, 5.4, 6.8, 7.9], "bonds_at_the_saddle": "C–C 2.18 Å", "log10_prefactor": 14.0}, {"step": "CCHCHCHCCC* → CCHCHCHC* + C2*", "times": "2/9", "rev-vdW-DF2": [-0.69, 0.33, 9.8, 10.3, 10.7], "r²SCAN+rVV10": [-0.68, 0.27, 10.3, 10.8, 11.1], "optB88-vdW": [-0.75, 0.34, 9.6, 10.2, 10.6], "RPBE": [-0.79, 0.36, 9.4, 10.0, 10.5], "bonds_at_the_saddle": "C–C 1.86 Å", "log10_prefactor": 13.2}, {"step": "CCHCHCC* + H* → CCHCHCHC*", "times": "1/9", "rev-vdW-DF2": [-0.36, 1.47, -3.0, -0.3, 1.6], "r²SCAN+rVV10": [-0.25, 1.53, -3.7, -0.9, 1.1], "optB88-vdW": [-0.44, 1.49, -3.2, -0.5, 1.4], "RPBE": [-0.56, 1.52, -3.5, -0.7, 1.2], "bonds_at_the_saddle": "C–H 1.55 Å", "log10_prefactor": 12.6}, {"step": "C2* + H* → CHC*", "times": "1/9", "rev-vdW-DF2": [-0.28, 1.02, 2.3, 4.2, 5.5], "r²SCAN+rVV10": [-0.32, 1.02, 2.3, 4.2, 5.5], "optB88-vdW": [-0.27, 1.06, 1.8, 3.8, 5.2], "RPBE": [-0.35, 0.99, 2.5, 4.4, 5.7], "bonds_at_the_saddle": "C–H 1.62 Å", "log10_prefactor": 13.1}, {"step": "CHC* + C2* → CCHCC*", "times": "1/9", "rev-vdW-DF2": [-0.45, 0.74, 4.9, 6.3, 7.3], "r²SCAN+rVV10": [-0.42, 0.66, 5.7, 6.9, 7.8], "optB88-vdW": [-0.37, 0.85, 3.7, 5.3, 6.4], "RPBE": [-0.64, 0.68, 5.6, 6.8, 7.7], "bonds_at_the_saddle": "C–C 2.13 Å", "log10_prefactor": 12.8}, {"step": "2 H* → H2*, with no saddle by assumption", "times": "11/18", "note": "Many starts of H2* fell apart as they relaxed on the learned potential PET-MAD, so the simulation lets it split and rejoin with no saddle, beside any path that has one. DFT didn't test that.", "reaction_energy_eV": {"rev-vdW-DF2": 1.43, "r²SCAN+rVV10": 1.67, "optB88-vdW": 1.3, "RPBE": 1.2}}, {"step": "H2* → H2(g)", "times": "11/18", "rev-vdW-DF2": [0.04, 0.04, 11.6, 11.5, 11.4], "r²SCAN+rVV10": [0.04, 0.04, 11.7, 11.6, 11.5], "optB88-vdW": [0.05, 0.05, 11.5, 11.4, 11.3], "RPBE": [0.0, 0.0, 12.1, 11.9, 11.8], "log10_prefactor": 11.9}, {"step": "Co* → Co(s)", "note": "r²SCAN+rVV10's energy is left out, since the adatom's borrowed change with spin wouldn't cancel against the solid's own. That functional's simulation still uses it.", "reaction_energy_eV": {"rev-vdW-DF2": -0.96, "optB88-vdW": -0.91, "RPBE": -0.7}}]}, {"dose": "Al(CH3)3", "sum": "Co(s) + Al(CH3)3(g) + 1/3 CCHCHCHC* + 1/9 CCHCC* → CoAl(s) + 1/3 cyclo[C(CC)CCHCHCH]* + 1/9 CCHCHCC* + 20/9 CH4(g)", "steps": [{"step": "Al(CH3)3(g) → Al(CH3)3*", "rev-vdW-DF2": [-1.33, 0.0, 5.0, 4.9, 4.9], "r²SCAN+rVV10": [-1.7, 0.0, 5.0, 4.9, 4.9], "optB88-vdW": [-1.21, 0.0, 5.0, 4.9, 4.9], "RPBE": [-0.18, 0.0, 0.6, 0.4, 0.4]}, {"step": "Al(CH3)3* → Al(CH3)2* + CH3*, with no saddle by assumption", "note": "Many starts of Al(CH3)3* fell apart as they relaxed on the learned potential PET-MAD, so the simulation lets it split and rejoin with no saddle, beside any path that has one. DFT didn't test that.", "reaction_energy_eV": {"rev-vdW-DF2": -0.59, "r²SCAN+rVV10": -0.49, "optB88-vdW": -0.59, "RPBE": -0.69}}, {"step": "Al(CH3)2* → Al(CH3)* + CH3*", "note": "Its lowest proposed path had no saddle. Any further barrier is the height of a pose on that path over the lowest one.", "rev-vdW-DF2": [-0.71, 0.0, 13.0, 12.8, 12.6], "r²SCAN+rVV10": [-0.95, 0.0, 13.0, 13.1, 13.1], "optB88-vdW": [-0.56, 0.0, 12.2, 12.0, 11.9], "RPBE": [-0.51, 0.0, 11.5, 11.5, 11.5], "log10_prefactor": 12.8}, {"step": "CH3* → CH2* + H*", "times": "7/9", "rev-vdW-DF2": [-0.11, 0.39, 9.9, 10.5, 10.9], "r²SCAN+rVV10": [-0.19, 0.43, 9.5, 10.2, 10.6], "optB88-vdW": [-0.01, 0.43, 9.4, 10.1, 10.6], "RPBE": [-0.02, 0.44, 9.4, 10.1, 10.5], "bonds_at_the_saddle": "C–H 1.72 Å", "log10_prefactor": 13.9}, {"step": "CH2* → CH* + H*", "times": "7/9", "rev-vdW-DF2": [-0.65, 0.05, 12.9, 12.9, 12.9], "r²SCAN+rVV10": [-0.65, 0.06, 12.8, 12.8, 12.9], "optB88-vdW": [-0.65, 0.06, 12.7, 12.8, 12.8], "RPBE": [-0.62, 0.06, 12.8, 12.8, 12.9], "bonds_at_the_saddle": "C–H 1.50 Å", "log10_prefactor": 13.3}, {"step": "CH* → C* + H*", "times": "7/9", "rev-vdW-DF2": [-0.14, 0.9, 4.3, 5.9, 6.9], "r²SCAN+rVV10": [-0.25, 0.85, 4.9, 6.3, 7.3], "optB88-vdW": [-0.1, 0.95, 3.8, 5.4, 6.6], "RPBE": [0.11, 1.14, 1.8, 3.8, 5.2], "bonds_at_the_saddle": "C–H 1.53 Å", "log10_prefactor": 13.8}, {"step": "CCHCC* + H* → CHCHCC*", "times": "1/9", "rev-vdW-DF2": [0.14, 0.69, 5.6, 6.9, 7.8], "r²SCAN+rVV10": [0.21, 0.77, 4.8, 6.3, 7.3], "optB88-vdW": [0.07, 0.71, 5.4, 6.8, 7.7], "RPBE": [0.07, 0.71, 5.4, 6.8, 7.7], "bonds_at_the_saddle": "C–H 1.60 Å", "log10_prefactor": 13.0}, {"step": "CHCHCC* + C* → CCHCHCC*", "times": "1/9", "rev-vdW-DF2": [-0.51, 1.13, 0.8, 2.9, 4.4], "r²SCAN+rVV10": [-0.36, 1.21, -0.1, 2.1, 3.7], "optB88-vdW": [-0.54, 1.15, 0.6, 2.7, 4.2], "RPBE": [-0.81, 1.08, 1.2, 3.3, 4.7], "bonds_at_the_saddle": "C–C 1.96 Å", "log10_prefactor": 12.8}, {"step": "Al(CH3)* + H* → Al* + CH4*", "rev-vdW-DF2": [0.99, -9.5, -5.6, -2.9], "r²SCAN+rVV10": [1.19, 2.15, -10.4, -6.4, -3.6], "optB88-vdW": [0.93, 2.09, -9.8, -6.0, -3.2], "RPBE": [0.94, 2.12, -10.1, -6.2, -3.4], "bonds_at_the_saddle": "Al–C 2.16 Å, C–H 1.42 Å", "log10_prefactor": 12.5}, {"step": "CH3* + H* → CH4*", "times": "11/9", "rev-vdW-DF2": [1.06, 2.0, 4.1, 5.6], "r²SCAN+rVV10": [0.7, 1.21, 0.3, 2.7, 4.4], "optB88-vdW": [0.29, 1.0, 2.6, 4.6, 6.0], "RPBE": [-0.03, 0.9, 3.7, 5.5, 6.7], "bonds_at_the_saddle": "C–H 1.51 Å", "log10_prefactor": 13.4}, {"step": "CH4* → CH4(g)", "times": "20/9", "rev-vdW-DF2": [0.12, 0.12, 11.6, 11.6, 11.6], "r²SCAN+rVV10": [0.13, 0.13, 11.5, 11.5, 11.5], "optB88-vdW": [11.2, 11.3, 11.3], "RPBE": [-0.05, 0.0, 13.0, 13.1, 12.8], "log10_prefactor": 12.6}, {"step": "Co(s) + Al* → CoAl(s)", "reaction_energy_eV": {"rev-vdW-DF2": -0.65, "r²SCAN+rVV10": -0.53, "optB88-vdW": -0.62, "RPBE": -0.77}}, {"step": "2 C* → C2*", "times": "1/3", "rev-vdW-DF2": [0.5, 1.68, -4.3, -1.2, 1.0], "r²SCAN+rVV10": [0.77, 1.94, -7.0, -3.5, -1.0], "optB88-vdW": [0.38, 1.67, -4.2, -1.1, 1.1], "RPBE": [0.2, 1.73, -4.9, -1.7, 0.6], "bonds_at_the_saddle": "C–C 2.00 Å", "log10_prefactor": 13.6}, {"step": "CCHCHCHC* + C2* → CCHCHCHCCC*", "times": "1/3", "rev-vdW-DF2": [0.69, 1.01, 1.6, 3.5, 4.8], "r²SCAN+rVV10": [0.68, 0.96, 2.2, 4.0, 5.2], "optB88-vdW": [0.75, 1.09, 0.8, 2.8, 4.2], "RPBE": [0.79, 1.15, 0.2, 2.3, 3.8], "bonds_at_the_saddle": "C–C 1.86 Å", "log10_prefactor": 12.4}, {"step": "CCHCHCHCCC* → cyclo[C(CC)CCHCHCH]*", "times": "1/3", "rev-vdW-DF2": [-0.21, 0.66, 6.7, 7.9, 8.7], "r²SCAN+rVV10": [-0.2, 0.72, 6.0, 7.3, 8.2], "optB88-vdW": [-0.2, 0.65, 6.8, 8.0, 8.8], "RPBE": [-0.2, 0.62, 7.1, 8.2, 9.0], "bonds_at_the_saddle": "C–C 2.18 Å", "log10_prefactor": 13.7}]}]}, "competing_reactions": {"fastest_steps_of_each_reactant_and_ligand": {"Co(EtCp)2*": [{"step": "Co(EtCp)2* → Co(cyclo[C(CHCH3)CHCHCHCH])(EtCp)* + H*", "values": "as above"}, {"step": "Co(EtCp)2* → Co(EtCp)2(g)", "rev-vdW-DF2": [1.73, 1.73, 1.4, 4.5, 6.7], "r²SCAN+rVV10": [1.8, 1.8, 0.6, 3.9, 6.2], "optB88-vdW": [1.65, 1.65, 2.2, 5.2, 7.3], "RPBE": [-0.12, 0.0, 13.0, 13.1, 13.1], "log10_prefactor": 19.8}, {"step": "Co(EtCp)2* → Co(EtCp)* + (EtCp)*", "note": "Its top is the highest of several saddles.", "rev-vdW-DF2": [-1.36, 1.4, 3.4, 4.8], "r²SCAN+rVV10": [-1.32, 1.32, -0.3, 2.0, 3.7], "optB88-vdW": [-1.38, 1.13, 1.8, 3.7, 5.1], "RPBE": [-1.24, 1.05, 2.5, 4.4, 5.7], "bonds_at_the_saddle": "Co–C 2.04 Å", "log10_prefactor": 13.6}], "Al(CH3)3*": [{"step": "Al(CH3)3* → Al(CH3)2* + CH3*", "note": "Its top is the highest of several saddles.", "rev-vdW-DF2": [-0.59, 0.06, 11.9, 12.0, 12.0], "r²SCAN+rVV10": [-0.49, 0.08, 11.6, 11.8, 11.8], "optB88-vdW": [-0.59, 0.08, 11.6, 11.7, 11.8], "RPBE": [-0.69, 0.09, 11.5, 11.7, 11.8], "bonds_at_the_saddle": "Al–C 2.30 Å", "log10_prefactor": 12.5}, {"step": "Al(CH3)3* → Al(CH3)3(g)", "rev-vdW-DF2": [1.33, 1.33, 5.2, 7.5, 9.0], "r²SCAN+rVV10": [1.7, 1.7, 1.2, 4.2, 6.3], "optB88-vdW": [1.21, 1.21, 6.4, 8.5, 9.9], "RPBE": [0.18, 0.18, 13.0, 13.1, 13.1], "log10_prefactor": 19.1}], "(EtCp)*": [{"step": "(EtCp)* → cyclo[C(CHCH3)CHCHCHCH]* + H*", "rev-vdW-DF2": [0.25, 11.1, 11.3, 11.5], "r²SCAN+rVV10": [-0.66, 12.2, 12.2, 12.2], "optB88-vdW": [-0.36, 0.34, 10.2, 10.6, 10.8], "RPBE": [-0.24, 0.49, 8.6, 9.2, 9.7], "bonds_at_the_saddle": "C–H 1.46 Å", "log10_prefactor": 13.5}], "CH3*": [{"step": "CH3* → CH2* + H*", "values": "as above"}, {"step": "CH3* → CH3(g)", "rev-vdW-DF2": [2.3, 2.3, -7.2, -3.0, -0.2], "r²SCAN+rVV10": [2.32, 2.32, -7.3, -3.2, -0.3], "optB88-vdW": [2.18, 2.18, -5.8, -1.9, 0.8], "RPBE": [1.69, 1.69, -0.7, 2.3, 4.4], "log10_prefactor": 17.2}]}, "the_precursor_alone": {"about": "One dose and purge of the precursor on the clean face at 400 °C, in rev-vdW-DF2's simulation.", "gases_given_off_less_taken_up_per_nm2": {"H2(g)": 9.9, "Co(EtCp)2(g)": -1.6}, "left_on_each_nm2": {"CCHCHCC*": 2.3, "CCHCC*": 1.6, "CCHCHCHC*": 0.94, "Co*": 0.28}, "one_of_its_routes": "Co(EtCp)2(g) → Co(s) + 2 CCHCHCHC* + CCHCC* + 11/2 H2(g)", "steps": [{"step": "Co(EtCp)2(g) → Co(EtCp)2*", "values": "as above"}, {"step": "Co(EtCp)2* → Co(cyclo[C(CHCH3)CHCHCHCH])(EtCp)* + H*", "values": "as above"}, {"step": "Co(cyclo[C(CHCH3)CHCHCHCH])(EtCp)* → Co(EtCp)* + cyclo[C(CHCH3)CHCHCHCH]*", "values": "as above"}, {"step": "Co(EtCp)* → Co(cyclo[C(CHCH3)CHCHCHCH])* + H*", "values": "as above"}, {"step": "Co(cyclo[C(CHCH3)CHCHCHCH])* → Co* + cyclo[C(CHCH3)CHCHCHCH]*", "values": "as above"}, {"step": "cyclo[C(CHCH3)CHCHCHCH]* → cyclo[C(CHCH2)CHCHCHCH]* + H*", "times": "2", "rev-vdW-DF2": [-0.58, 0.26, 10.9, 11.1, 11.3], "r²SCAN+rVV10": [-0.69, 0.18, 11.7, 11.8, 11.9], "optB88-vdW": [0.41, 9.3, 9.8, 10.2], "RPBE": [-0.26, 0.55, 7.8, 8.5, 9.1], "bonds_at_the_saddle": "C–H 1.43 Å", "log10_prefactor": 13.4}, {"step": "cyclo[C(CHCH2)CHCHCHCH]* → cyclo[C(CHCH)CHCHCHCH]* + H*", "times": "2", "rev-vdW-DF2": [-0.23, 0.35, 11.1, 11.5, 11.8], "r²SCAN+rVV10": [-0.23, 0.35, 11.0, 11.4, 11.7], "optB88-vdW": [-0.13, 0.47, 9.7, 10.4, 10.8], "RPBE": [9.9, 10.5, 10.9], "bonds_at_the_saddle": "C–H 1.68 Å", "log10_prefactor": 14.5}, {"step": "cyclo[C(CHCH)CHCHCHCH]* → cyclo[C(CCH)CHCHCHCH]* + H*", "times": "2", "rev-vdW-DF2": [-0.34, 0.7, 6.9, 8.0, 8.8], "r²SCAN+rVV10": [-0.56, 0.59, 8.1, 9.0, 9.6], "optB88-vdW": [-0.25, 0.78, 6.0, 7.2, 8.1], "RPBE": [-0.24, 0.8, 5.8, 7.1, 8.0], "bonds_at_the_saddle": "C–H 1.54 Å", "log10_prefactor": 14.1}, {"step": "cyclo[C(CCH)CHCHCHCH]* → cyclo[C(CCH)CCHCHCH]* + H*", "times": "2", "rev-vdW-DF2": [0.04, 0.67, 7.5, 8.6, 9.4], "r²SCAN+rVV10": [0.1, 0.78, 6.4, 7.7, 8.6], "optB88-vdW": [-0.01, 0.63, 8.0, 9.0, 9.7], "RPBE": [-0.07, 0.57, 8.6, 9.5, 10.1], "bonds_at_the_saddle": "C–H 1.68 Å", "log10_prefactor": 14.5}, {"step": "cyclo[C(CCH)CCHCHCH]* → cyclo[C(CC)CCHCHCH]* + H*", "times": "2", "rev-vdW-DF2": [0.17, 1.06, 3.4, 5.2, 6.5], "r²SCAN+rVV10": [0.13, 1.08, 3.2, 5.0, 6.3], "optB88-vdW": [0.18, 1.08, 3.2, 5.0, 6.3], "RPBE": [0.23, 1.13, 2.7, 4.6, 6.0], "bonds_at_the_saddle": "C–H 1.56 Å", "log10_prefactor": 14.5}, {"step": "cyclo[C(CC)CCHCHCH]* → CCHCHCHCCC*", "times": "2", "values": "as above"}, {"step": "CCHCHCHCCC* → CCHCHCHC* + C2*", "times": "2", "values": "as above"}, {"step": "C2* + H* → CHC*", "values": "as above"}, {"step": "CHC* + C2* → CCHCC*", "values": "as above"}, {"step": "2 H* → H2*, with no saddle by assumption", "times": "11/2", "values": "as above"}, {"step": "H2* → H2(g)", "times": "11/2", "values": "as above"}, {"step": "Co* → Co(s)", "values": "as above"}]}, "by_thermodynamics": {"about": "Each reactant's most favourable overall reaction by itself or with the film, whatever its rate, among the calculated solids and this network's gases, by rev-vdW-DF2's free energy at 300 °C.", "Co(EtCp)2": {"reaction": "Co(EtCp)2(g) → Co(s) + 19/2 C(s) + 9/2 CH4(g)", "electronic energy, and free energy at 200, 300 and 400 °C with each gas at 1 bar, in eV": {"rev-vdW-DF2": [-5.18, -7.31, -7.7, -8.08], "r²SCAN+rVV10": [-5.29, -7.42, -7.81, -8.19], "optB88-vdW": [-5.34, -7.47, -7.86, -8.23], "RPBE": [-4.39, -6.52, -6.92, -7.29]}, "agreement": "The functionals agree on the sign at 300 °C, where they differ by up to 0.94 eV, or 12% of its mean size."}, "Al(CH3)3": {"reaction": "Al(CH3)3(g) → 1/4 Al4C3(s) + 9/4 CH4(g)", "electronic energy, and free energy at 200, 300 and 400 °C with each gas at 1 bar, in eV": {"rev-vdW-DF2": [-1.58, -1.92, -1.98, -2.05], "r²SCAN+rVV10": [-1.71, -2.04, -2.11, -2.17], "optB88-vdW": [-1.54, -1.87, -1.94, -2.01], "RPBE": [-1.28, -1.62, -1.69, -1.75]}, "agreement": "The functionals agree on the sign at 300 °C, where they differ by up to 0.42 eV, or 22% of its mean size."}}, "decomposition_in_the_gas": {"method": "Single points in Gaussian bases in our DFT code, on PBE0-D3(BJ) structures, for the single steps that a search with the learned potential OrbMol-v2 found likeliest. Saddles have transition-state theory's rates, and bonds that break without one a ceiling, from rejoining at every collision. The rates are for 10 Pa of the vapour in 100 Pa of N2, and are forward ones alone, so less is lost where the products rejoin. Surfaces, chains and routes of several steps aren't counted, and can be far faster. Against 5 measured rates of silanes' and aluminium alkyls' eliminations at high pressure, the rates were off by a mean factor of 18.1 in ωB97M-V, 19.8 in PBE0-D3(BJ) and 86.0 in r²SCAN-D4. As free-energy barriers, in ωB97M-V, 8 differences between them of over 0.2 eV (0.68 on average) were 29% off, and 100% had the right sign. So ωB97M-V missed our pass mark (tenfold, with differences under 50% off and 85% right in sign). No transition metal's rate was checked, nor the slowing at low pressure. These rates aren't in the simulation.", "Co(EtCp)2": {"fastest_at_400_°C": "Co(EtCp)2 → Co(cyclo[C(CH2)CHCHCHCH])(EtCp) + CH3", "doubts": ["Some of these results are doubtful; see the notes after them."], "log10 of a ceiling on the calculated channels' forward rate per second at 200, 300 and 400 °C": {"ωB97M-V": [-14.2, -8.6, -4.6], "PBE0-D3(BJ)": [-12.2, -7.0, -3.3], "r²SCAN-D4": [-6.2, -2.0, 0.9], "ωB97M(2)": [-1.8, 1.6, 4.0]}, "notes_on_the_results": {"doubts": ["The energy of Co(EtCp)2 → Co(cyclo[C(CH2)CHCHCHCH])(EtCp) + CH3 by ωB97M(2) lies 40 kJ/mol outside the other functionals' 238 to 310 (all electronic). Either side may be wrong."]}}, "Al(CH3)3": {"fastest_at_400_°C": "Al(CH3)3 → Al(CH3)2 + CH3", "log10 of a ceiling on the calculated channels' forward rate per second at 200, 300 and 400 °C": {"ωB97M-V": [-21.6, -14.8, -9.9], "PBE0-D3(BJ)": [-18.9, -12.6, -8.1], "r²SCAN-D4": [-17.6, -11.4, -7.1], "ωB97M(2)": [-21.1, -14.3, -9.6], "CCSD(T)": [-20.3, -13.7, -9.0]}}}}, "simulated_growth": {"about": "Simulated every 25 °C. Growth is the metal's atoms a nm² in the last cycle, and counts from 0.15. It's unlimited, as in chemical vapour deposition, if it's over 30 or if a dose of the precursor by itself still deposits over a quarter as much after 200 to 1,900 s of it, on the shared steps, which lack any traps or routes that this cycle's add. That deposit may then still be changing, by tenfold or more. What one reactant deposits otherwise is named at about that share, and etching is a net loss of the metal. Such rates assume an endless supply of gas. Self-limited growth needn't be saturated, since the cycle may clear the residues that stop a reactant by itself. A window is where growth is self-limited, the metal's share of the deposit is within 9 at.% of the film's, the precursor doesn't go on depositing with its residues, and no foreign solid is named. One is named only if it's favoured at the end of every dose (in unlimited growth, of the precursor's), among the elements and the incomplete set of compounds, nearly all binary, that were calculated. The face also has to hold over one atom a nm² of each of its foreign elements, even if only in whole ligands, so a solid may be favoured within a window too. Of several, the one that gains most for each of its atoms is named, though another may be more stable. All four functionals put every checked deposition from a halide, a carbonyl or RuO4 too far uphill, by about half of its enthalpy's mean size, so a lack of growth, or etching, may be false even where they agree.", "doubt": "The precursor's carbon has no sink in the model's main runs, so any that stays shuts the face, and limits the growth by assumption. A lack of deposition by the precursor alone, or a window's upper end, is therefore no sign that it's stable. In the other limit, if its carbon can also become graphite with no barrier, which may be too easy, the precursor alone first goes on depositing at 550 °C in rev-vdW-DF2. Only bare C atoms and chains become graphite, so any other fragments can jam the face, and delay that by over 100 K.", "rev-vdW-DF2": {"outcomes": {"50 to 650 °C": "no growth of CoAl, with solid C favoured"}, "°C": [100, 150, 200, 250, 300, 350, 400], "Co in a cycle": [0, 0, 0, 0, 0, 0, 0], "Al in a cycle": [0, 0, 0, 0, 0, 0, 0], "Co from the precursor alone, with no sink for its carbon": [0, 0, 0, 0, 0, 0, 0], "Co from the precursor alone, if its residues can form solids, and its carbon graphite, with no barrier": [0, 0, 0, 0, 0, 0, 0], "still_changing_in_the_last_cycle": "125 °C", "C left in broken ligands by its first dose": [18, 23, 23, 23, 23, 23, 22], "at_400_°C_where_the_cycles_give_no_growth": {"left_on_each_nm2": {"Al(CH3)*": 6.6, "CCHCHCC*": 2.9, "CCHCC*": 1.0, "CCHCHCHC*": 0.78}, "most_limiting_step": "Al(CH3)* + H* → Al* + CH4*, in the dose and purge of Al(CH3)3. Made ten times faster both ways, it raises the growth a few cycles later from 6.6e-08 to 6.6e-07, the most of 7 tried that pile up no residue. Over the last 20 of 200 more cycles the mean growth is 4.2e-07 with that haste, and 4.2e-08 without."}}, "r²SCAN+rVV10": {"outcomes": {"50 to 650 °C": "no growth of CoAl, with solid C favoured"}, "°C": [100, 150, 200, 250, 300, 350, 400], "Co in a cycle": [0, 0, 0, 0, 0, 0, 0], "Al in a cycle": [0, 0.0074, 0, 0, 0, 0, 0], "Co from the precursor alone, with no sink for its carbon": [0, 0, 0, 0, 0, 0, 0], "Co from the precursor alone, if its residues can form solids, and its carbon graphite, with no barrier": [0, 0.011, 0, 0, 0, 0, 0], "C left in broken ligands by its first dose": [17, 19, 22, 23, 23, 23, 22], "at_400_°C_where_the_cycles_give_no_growth": {"left_on_each_nm2": {"Al(CH3)*": 6.9, "CCHCHCC*": 3.1, "CCHCHCHC*": 1.6, "CCHCC*": 0.11}}}, "optB88-vdW": {"outcomes": {"50 to 650 °C": "no growth of CoAl, with solid C favoured"}, "°C": [100, 150, 200, 250, 300, 350, 400], "Co in a cycle": [0, 0, 0, 0, 0, 0, 0], "Al in a cycle": [0, 0, 0, 0, 0, 0, 0], "Co from the precursor alone, with no sink for its carbon": [0, 0, 0, 0, 0, 0, 0], "Co from the precursor alone, if its residues can form solids, and its carbon graphite, with no barrier": [0, 0, 0, 0, 0, 0, 0], "C left in broken ligands by its first dose": [18, 23, 23, 23, 23, 23, 22], "at_400_°C_where_the_cycles_give_no_growth": {"left_on_each_nm2": {"Al(CH3)*": 6.6, "CCHCHCC*": 3.3, "CCHCC*": 1.2, "Co*": 0.33}, "most_limiting_step": "Al(CH3)* → Al* + CH3*, in the dose and purge of Al(CH3)3. Its barrier on the bare face is 1.37 eV. Made ten times faster both ways, it raises the growth a few cycles later from 2.5e-06 to 1.5e-05, the most of 5 tried that pile up no residue. Over the last 20 of 200 more cycles the mean growth is 0.00056 with that haste, and 2.2e-05 without."}}, "RPBE": {"outcomes": {"50 to 650 °C": "no growth of CoAl, with solid C favoured"}, "°C": [100, 150, 200, 250, 300, 350, 400], "Co in a cycle": [0, 0, 0, 0, 0, 0, 0], "Al in a cycle": [0, 0, 0, 0, 0, 0, 0], "Co from the precursor alone, with no sink for its carbon": [0, 0, 0, 0, 0, 0, 0], "Co from the precursor alone, if its residues can form solids, and its carbon graphite, with no barrier": [0, 0, 0, 0, 0, 0, 0], "C left in broken ligands by its first dose": [0, 0, 0, 0, 0, 0, 0], "at_400_°C_where_the_cycles_give_no_growth": {"left_on_each_nm2": {"Al(CH3)*": 4.4, "Al*": 4.3, "CCHCC*": 3.4, "CCHCHCC*": 1.4}, "most_limiting_step": "The face is still slowly filling with C, of which the doses remove less than they bring."}}, "rev-vdW-DF2, if every adsorbate crowds every other": {"50 to 650 °C": "no growth of CoAl, with solid C favoured"}}, "one_simulated_cycle": {"about": "Cycle 100 of rev-vdW-DF2's simulation at 400 °C, on each nm². Only the largest amounts are given.", "doses": [{"dose": "Co(EtCp)2", "gases_given_off_less_taken_up": {}, "left_after_its_purge": {"Al(CH3)*": 6.6, "CCHCHCC*": 2.9, "CCHCC*": 1.0, "CCHCHCHC*": 0.78, "Co*": 0.28, "cyclo[C(CC)CCHCHCH]*": 0.1}, "change_in_solids": {}}, {"dose": "Al(CH3)3", "gases_given_off_less_taken_up": {}, "left_after_its_purge": {"Al(CH3)*": 6.6, "CCHCHCC*": 2.9, "CCHCC*": 1.0, "CCHCHCHC*": 0.78, "Co*": 0.28, "cyclo[C(CC)CCHCHCH]*": 0.1}, "change_in_solids": {}}]}, "simulated_window_up_to_400_°C": {"rev-vdW-DF2": "none", "r²SCAN+rVV10": "none", "optB88-vdW": "none", "RPBE": "none", "agreement": "No functional has one.", "rev-vdW-DF2, if every adsorbate crowds every other": "none"}}